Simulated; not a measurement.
{"film": "Mo", "face": "Mo(110)", "precursor": "Mo(CH2CHCH2)4", "co_reactants": ["HCOOH"], "about": "A calculated cycle of thermal atomic layer deposition (ALD), in growth on one face of the film itself, so it says nothing of nucleation on another material. Its values are calculated, and use a measurement only where they say so. The precursor and the process may never have been tried, and volatility wasn't calculated. * marks an adsorbed species, (g) a gas and (s) a solid. Formulas show which atoms are joined, and no multiple bonds.", "caveat": "In rev-vdW-DF2's tests of this slab with Cl, CO and an adatom, a finer k-mesh than the energies' moved an energy of adsorption by up to 0.03 eV (1.5%), a wider cell (where the site was the same) by 0.02 eV (0.8%), and more held layers by 0.02 eV (0.9%), where the percentages are of those energies' mean size.", "series": ["Thermal ALD on Mo(110) with HCOOH, in which the metal's precursor changes", "Thermal ALD on Mo(110) from Mo(CH2CHCH2)4, in which the co-reactant changes", "Thermal ALD from Mo(CH2CHCH2)4 and HCOOH, in which the film or its face changes"], "conditions": "Mo(CH2CHCH2)4 at 10 Pa for 2 s, then HCOOH at 100 Pa for 10 s, each followed by 5 s in vacuum.", "method": {"slab": "The slab was cut from the crystal at rev-vdW-DF2's lattice (a = 3.149 Å), and is 6.7 Å thick, with its lowest 50% of atoms held.", "dft": "Plane-wave PAW DFT in our DFT code. Each adsorbed fragment and each step was calculated alone on a slab about 11 to 14 Å wide. Learned potentials proposed poses and paths, and rev-vdW-DF2 gave the structures and the adsorbates' harmonic vibrations. r²SCAN+rVV10, optB88-vdW and RPBE are single points on those. optB88-vdW is close kin to rev-vdW-DF2, so their agreement shows little. RPBE has no dispersion, and can leave a molecule unbound on those structures, which acts as a false barrier to its landing, so its kinetics means little for bulky precursors.", "network": "The steps were listed by rule: the loss of each ligand, the scissions of small fragments, chosen transfers of H and of ligands, and the ways to volatile products. A step outside that list may be faster. A metal complex or silane that any of our cycles doses is taken only in the pose in which it lands, even where a step makes it on the face. Some have a form that is lower by 0.2 to about 2 eV, so such a step can be far too slow. A larger ligand breaks down only by the one or two routes that a rough search with the learned potential PET-MAD found easiest, and takes H in one order. That choice matters: for one Ru precursor, adding other cycles' carbon fragments cut the growth 7 to 600 times, and the precursor's own deposition thousands of times.", "rates": "Harmonic transition-state theory, on the adsorbates' own modes less a saddle's lowest, with those under 50 cm⁻¹ raised to that, and ideal gases with their full entropy. There's no tunnelling, and equivalent paths count once. Diffusion and a molecule's landing in its adsorbed state are assumed to have no barrier. An atom joins or leaves a solid, with no barrier, as a bare adatom. On a flat face a lone one usually lies well above the solid, so the last ligand may leave more easily at a real step or island. A metal atom can also do so with one of the face's O, as at a kink, and in a further run with one halogen. Either can give etching, which may or may not be real. Where DFT's layers of a compound film's own elements, or of Al or Zn, gather into islands, atoms also pass straight between those and the solids, which can speed etching as well as growth, though a step's values are a lone adatom's. Other atoms first have to leave theirs.", "simulation": "Our own mean-field rate equations, with 15 sites a nm² and nothing fitted to measurements, ran from the clean face for up to 100 cycles. Residues can go on building up for thousands, so even a growth that isn't marked as still changing may later fall, or stop. By-products never return, one with a metal, Si or B but no C or H leaves no faster than its vapour pressure in that functional allows (where it isn't also a reactant, and the calculated solids and 100 Pa of O2 can make it up; RPBE's is often many powers of ten above the others', and can give false etching), and the face keeps its structure. In a cycle, residues stay on top and block the face, and a solid that their chemical potentials favour is only noted. The precursor was also run by itself, on the steps that all its cycles on this face share, and once more with its metal's carbides, nitrides, oxides and phosphides free to grow and one atomic layer of the film within reach. Any carbon of its own can also become graphite, with no barrier, in a third such run, and in no other. In those three its own O, and its N except on a nitride, are crowded as its other fragments are. No other solid has a surface of its own, so the model can miss the growth of an oxide that ends a real window. The cycles ended sooner only where they repeated exactly, or were very slow to integrate. Any others are marked as still changing if their deposit varied by over 5% plus 0.005 atoms a nm² in the last 30, unless they swing. A swing's mean can depend on the time steps. Bare foreign adatoms that are under 1e-20 a site name no solid, unless the face also holds islands of them, or bare carbon chains.", "crowding": "A fragment's binding weakens as in DFT's layers of it, or of one with the same two or more atoms other than H, and steeply beyond the densest, which a small cell can make too sharp for a large ligand. Any other, and NH3, is raised by the layer's spreading pressure times its van der Waals footprint, and if it's volatile by at most its binding. Any attraction in DFT's layers is left out, unless single atoms gather into islands. A gas with a calculated vapour pressure counts as volatile above 1e-4 Pa, a sharp switch that can itself start or stop the growth. Only this cycle's own layers lend their curves, so another cycle on this face may crowd the same fragment differently. A molecule that may lie on top of the layer takes almost no room, so one that evaporates slowly can pile up past a layer. A metal complex's saddle is raised as its reactants are, and any other by the mean of its two sides. There are no hydrogen bonds between unlike species, so NH3 and H2O are hindered too much. In 5678 of our rev-vdW-DF2 calculations of a fragment or a saddle in a layer of another, made after this rule was chosen, the mean rise was 0.52 eV, and 0.80 eV by this rule, whose mean error was 0.50 eV (77% of the rises' mean size). 40% of those layers were of O, CO, Cl or F, and 75% on pure metals. A full layer can jam, since a step's products need their whole size in it, which can give a false lack of growth. Growth can be very sensitive to those sizes: making one residue 7% smaller cut one cycle's a hundredfold, and giving fragments that differ only in H their own sizes, in place of one, moved some onsets by over 200 K, in several functionals alike. The model also assumes that H crowds only H, that bare metal atoms crowd only each other, that a co-reactant's own O, N, halogen, Si, B, Al or Zn species crowd only each other (but for O beside a halide or oxide precursor), and that all the rest crowd each other. In DFT's layers those groups do crowd each other. The assumption stands in for a real layer's defects and for reactions on top of it, so the groups' amounts can add up to more than a real face holds. One further run has a single group. Where a layer was calculated in two cells, and its lone fragment binds more strongly in the wider one than in the narrower, that gain is left out, as is any smaller repulsion."}, "checks_against_measurements": ["This model missed our pass mark against published processes (70% of each outcome right, and temperatures within 50 K, better than guessing their median and 75% in order). So did an earlier version, whose cases guided its changes. It ran at its own doses, on flat faces, and is fitted to no case, but wasn't built blind to any. Growth counted, self-limited or not, at any temperature that the paper tried, unless one foreign solid stayed favoured. The figures are rev-vdW-DF2's. Its new cases are too few for a pass. Of 6 processes that grew the metal, it grew it in 3, but all of those are just old cases with one more dose. In 6 that grew an oxide or a nitride, it grew no metal, but nothing else either. For 7 precursors, its temperatures of decomposition were a mean 219 K from the published ones (42% of the absolute temperature; +162 K with its sign), or 120 K (23%; +40 K) if their carbon can become graphite, against 85 K for guessing their median. Many of the published ones are only upper bounds, and one is disputed. On the old cases, which are no test of the changes, it grew the metal in 19 of the 24 that did (RPBE in 4, and rev-vdW-DF2 in 2 if every adsorbate crowds every other), and wrongly in 3 of the 11 that didn't. It was off by 78 K (16%; +58 K) in 18 lowest reported temperatures of growth, against 47 K for guessing, and by 267 K (50%; +255 K) in 8 of decomposition, or 126 K (24%; +37 K) with graphite, against 86 K. Temperatures outside 50 to 650 °C count as those ends, and without graphite 9 of the 15 precursors didn't decompose below 650 °C. Most of the processes that grew the metal burn the ligands of Ru, Rh or Ir, and none confirms the model's growth from a chloride, or of a silicide or an aluminide.", "Against the tabulated enthalpies of 26 whole reactions of 12 precursors (halides, carbonyls and RuO₄), for each molecule of precursor, the mean absolute error was 1.57 eV (47% of the mean size) in rev-vdW-DF2, 1.59 (47%) in r²SCAN+rVV10, 1.94 (57%) in optB88-vdW and 1.76 (52%) in RPBE. Every one was too far uphill in every method, so the methods' spread doesn't show this error. VASP repeated three of them in all but RPBE, and was a further 0.05 to 0.36 eV uphill (2% to 13% of the error). In rev-vdW-DF2, 93 differences between them of over 0.3 eV (5.1 on average) were 15% off, and 95% had the right sign. So rev-vdW-DF2 missed our pass mark (0.5 eV and 15%). For 3 that burn two precursors' ligands, the mean absolute error was 5.53 eV (8.9% of the mean size) in rev-vdW-DF2, 4.46 (7.1%) in r²SCAN+rVV10, 5.67 (9.1%) in optB88-vdW and 4.88 (7.8%) in RPBE. So rev-vdW-DF2 missed our pass mark (the same).", "Against 15 barriers of small molecules on Ru, Rh, Ir and NiAl, derived from measurements (three are those of functionals that match molecular beams, one of them RPBE), the mean absolute error was 0.41 eV (46% of the mean size) in rev-vdW-DF2, 0.50 (55%) in r²SCAN+rVV10, 0.35 (39%) in optB88-vdW and 0.16 (18%) in RPBE. On average rev-vdW-DF2 put the 7 from the gas 0.56 eV (77%) too low, the 5 splittings on the surface 0.29 eV (31%) too low and the 3 recombinations 0.28 eV (22%) too high. In rev-vdW-DF2, 29 differences between them of over 0.2 eV (0.87 on average) were 58% off, and 86% had the right sign. So rev-vdW-DF2 missed our pass mark (0.2 eV and 25%, with differences under 50% off and 85% right in sign). RPBE met it. Trends between faces are barely tested. No measured case had a halogen, a precursor or a large ligand, or was on Mo or a silicide.", "Against 9 binding energies of H, O and small molecules on Ru, Rh and Ir, derived from measurements, the mean absolute error was 0.33 eV (29% of the mean size) in rev-vdW-DF2, 0.49 (43%) in r²SCAN+rVV10, 0.33 (29%) in optB88-vdW and 0.29 (25%) in RPBE. In rev-vdW-DF2, all of them were too strong. RPBE's error is mostly that of NH₃ and two alkanes, which it binds too weakly or not at all. In rev-vdW-DF2, 7 differences between them of over 0.2 eV (0.61 on average) were 25% off, and 100% had the right sign. So rev-vdW-DF2 missed our pass mark (0.2 eV and 25%, with differences under 50% off and 85% right in sign). Trends between faces are barely tested. No measured case had a halogen, a precursor or a large ligand, or was on Mo or a compound."], "this_network": {"fragments": 48, "steps": {"with a saddle": 75, "with an estimated top": 4, "left out for want of a value": 1}, "layers": 12, "left_out": ["Mo(CH2CHCH2)2* + H* → Mo(CH2CHCH2)* + CH3CHCH2*"]}, "how_steps_are_given": "Each functional's list is the reaction energy and the barrier (electronic, in eV), and log10 of the rate constant per second at 200, 300 and 400 °C. All are for the bare face, and count from reactants that lie apart, so crowding changes them. A rate is the constant times each reactant's coverage, and a landing's is for one site at its dose's pressure. The bonds and the prefactor are rev-vdW-DF2's, and the prefactor goes with the electronic barrier at 300 °C. The lists of fastest steps rank only scissions, chosen transfers and desorption, and not additions or most other reverse steps, which may be faster.", "cycle": {"simulation": "rev-vdW-DF2's at 400 °C", "outcome": "self-limited growth", "its last cycle's balance for each Mo atom, to two figures, without traces but with side reactions, which an endless supply of gas can make huge": "Mo(CH2CHCH2)4(g) + 1.3e+07 HCOOH(g) → Mo(s) + 1.3e+07 CO2(g) + 25 CO(g) + 1.3e+07 H2(g) + 0.85 H2O(g)", "route": "One closed route along that cycle's net flows, for one unit of Mo. Others run beside it, so its net reaction needn't be the balance.", "net": {"reaction": "Mo(CH2CHCH2)4(g) + 12 HCOOH(g) → Mo(s) + 24 CO(g) + 22 H2(g)", "electronic energy, and free energy at 200, 300 and 400 °C with each gas at 1 bar, in eV": {"rev-vdW-DF2": [29.0, 1.53, -3.03, -7.63], "r²SCAN+rVV10": [31.81, 4.35, -0.22, -4.81], "optB88-vdW": [27.06, -0.41, -4.97, -9.56], "RPBE": [24.1, -3.36, -7.93, -12.52]}, "agreement": "The functionals agree on the sign at 300 °C, where they differ by up to 7.71 eV, or 191% of its mean size.", "by_other_methods": {"about": "Enthalpy at 298 K, partly from measurement. The gases and the solid's free atoms are in each method, in Gaussians, with rev-vdW-DF2's vibrations. The atoms condense by their elements' measured enthalpies of sublimation (CRC Handbook, 2000), and a compound forms from its elements in rev-vdW-DF2. It has no spin–orbit coupling, whose lowering of a heavy atom would put deposition further downhill. No rate or simulation uses it. Against the tabulated enthalpies of 12 reductions of gaseous halides and oxides by H₂, the mean absolute error was 0.46 eV (20% of the mean size) in ωB97M-V, 0.55 (23%) in ωB97M(2) and 0.35 (15%) in CCSD(T). So ωB97M-V missed our pass mark (0.5 eV and 15%). On the 26 reactions by which the slabs' methods were checked, the mean absolute error was 0.72 eV (21% of the mean size) in ωB97M-V, 0.85 (25%) in ωB97M(2) and 0.32 (9.4%) in CCSD(T). On the 3 that burn ligands, the mean absolute error was 1.68 eV (2.7% of the mean size) in ωB97M-V, 1.68 (2.7%) in ωB97M(2) and 0.32 (2.1%) in CCSD(T) (on the 1 that gave a value). No scored case had Rh or Ir.", "enthalpy_at_25_°C_eV": {"CCSD(T)": 15.68, "ωB97M-V": 17.05, "ωB97M(2)": 16.93}}}, "doses": [{"dose": "Mo(CH2CHCH2)4", "sum": "Mo(CH2CHCH2)4(g) → Mo(s) + 10 H2(g) + 6 C2*", "steps": [{"step": "Mo(CH2CHCH2)4(g) → Mo(CH2CHCH2)4*", "rev-vdW-DF2": [-2.42, 0.0, 3.7, 3.7, 3.6], "r²SCAN+rVV10": [-2.95, 0.0, 3.7, 3.7, 3.6], "optB88-vdW": [-2.16, 0.0, 3.7, 3.7, 3.6], "RPBE": [-0.26, 0.0, 3.7, 3.7, 3.6]}, {"step": "Mo(CH2CHCH2)4* → Mo(CH2CHCH2)3(CH2CHCH)* + H*", "rev-vdW-DF2": [-4.42, 0.53, 7.9, 8.7, 9.4], "r²SCAN+rVV10": [-4.67, 0.66, 6.5, 7.6, 8.4], "optB88-vdW": [-4.1, 0.61, 7.1, 8.1, 8.8], "RPBE": [-3.17, 0.92, 3.7, 5.3, 6.4], "bonds_at_the_saddle": "C–H 1.31 Å", "log10_prefactor": 13.4}, {"step": "Mo(CH2CHCH2)3(CH2CHCH)* → Mo(CH2CHCH2)3* + CH2CHCH*", "note": "Its top isn't a converged saddle, but is held where a learned potential's was.", "rev-vdW-DF2": [-0.34, 1.57, -2.0, 0.9, 3.0], "r²SCAN+rVV10": [-0.36, 1.68, -3.2, 0.0, 2.2], "optB88-vdW": [-0.35, 1.44, -0.6, 2.1, 4.0], "RPBE": [-0.66, 1.12, 2.8, 4.9, 6.4], "log10_prefactor": 14.7}, {"step": "Mo(CH2CHCH2)3* → Mo(CH2CHCH2)2* + CH2CHCH2*", "rev-vdW-DF2": [-1.26, 0.07, 12.2, 12.3, 12.4], "r²SCAN+rVV10": [-1.43, 0.07, 12.2, 12.3, 12.4], "optB88-vdW": [-1.13, 0.08, 12.1, 12.2, 12.3], "RPBE": [-1.07, 0.09, 12.0, 12.1, 12.2], "bonds_at_the_saddle": "Mo–C 2.65 Å", "log10_prefactor": 12.9}, {"step": "Mo(CH2CHCH2)2* → Mo(CH2CHCH2)(CH2CHCH)* + H*", "rev-vdW-DF2": [-0.03, 0.62, 7.9, 8.9, 9.6], "r²SCAN+rVV10": [-0.04, 0.68, 7.3, 8.4, 9.1], "optB88-vdW": [-0.09, 0.65, 7.6, 8.7, 9.4], "RPBE": [-0.26, 0.66, 7.5, 8.6, 9.3], "bonds_at_the_saddle": "C–H 1.68 Å", "log10_prefactor": 14.3}, {"step": "Mo(CH2CHCH2)(CH2CHCH)* → Mo(CH2CHCH2)* + CH2CHCH*", "rev-vdW-DF2": [-0.05, 0.9, 3.7, 5.3, 6.4], "r²SCAN+rVV10": [-0.03, 0.95, 3.2, 4.9, 6.1], "optB88-vdW": [-0.02, 0.9, 3.7, 5.3, 6.4], "RPBE": [0.09, 1.02, 2.5, 4.3, 5.6], "bonds_at_the_saddle": "Mo–C 3.18 Å", "log10_prefactor": 13.2}, {"step": "Mo(CH2CHCH2)* → Mo* + CH2CHCH2*", "rev-vdW-DF2": [-0.13, 0.54, 6.8, 7.8, 8.5], "r²SCAN+rVV10": [-0.14, 0.53, 6.8, 7.8, 8.5], "optB88-vdW": [-0.15, 0.51, 7.0, 8.0, 8.6], "RPBE": [-0.2, 0.51, 7.0, 8.0, 8.6], "bonds_at_the_saddle": "Mo–C 3.01 Å", "log10_prefactor": 12.5}, {"step": "CH2CHCH2* → CH2CHCH* + H*", "times": "2", "rev-vdW-DF2": [-0.37, 0.53, 9.2, 10.0, 10.6], "r²SCAN+rVV10": [-0.41, 0.58, 8.7, 9.6, 10.3], "optB88-vdW": [-0.37, 0.54, 9.1, 9.9, 10.5], "RPBE": [-0.35, 0.57, 8.9, 9.7, 10.4], "bonds_at_the_saddle": "C–H 1.76 Å", "log10_prefactor": 14.7}, {"step": "CH2CHCH* → CHCHCH* + H*", "times": "4", "rev-vdW-DF2": [-0.43, 0.39, 10.3, 10.8, 11.2], "r²SCAN+rVV10": [-0.51, 0.4, 10.2, 10.7, 11.1], "optB88-vdW": [-0.37, 0.41, 10.0, 10.6, 11.0], "RPBE": [-0.35, 0.4, 10.1, 10.7, 11.1], "bonds_at_the_saddle": "C–H 1.53 Å", "log10_prefactor": 14.2}, {"step": "CHCHCH* → C2H2* + CH*", "times": "4", "rev-vdW-DF2": [-1.16, 0.17, 11.2, 11.5, 11.7], "r²SCAN+rVV10": [-1.32, 0.15, 11.5, 11.8, 11.9], "optB88-vdW": [-1.18, 0.18, 11.1, 11.5, 11.7], "RPBE": [-1.22, 0.16, 11.4, 11.6, 11.9], "bonds_at_the_saddle": "C–C 1.84 Å", "log10_prefactor": 13.1}, {"step": "C2H2* → CHC* + H*", "times": "4", "rev-vdW-DF2": [-0.03, 1.07, 3.5, 5.3, 6.5], "r²SCAN+rVV10": [-0.08, 1.12, 3.0, 4.8, 6.1], "optB88-vdW": [-0.01, 1.1, 3.2, 5.0, 6.3], "RPBE": [0.01, 1.12, 3.0, 4.9, 6.2], "bonds_at_the_saddle": "C–H 1.69 Å", "log10_prefactor": 14.7}, {"step": "CHC* → C2* + H*", "times": "4", "rev-vdW-DF2": [-0.15, 1.0, 3.8, 5.5, 6.6], "r²SCAN+rVV10": [-0.21, 1.02, 3.6, 5.3, 6.5], "optB88-vdW": [-0.14, 1.05, 3.3, 5.1, 6.3], "RPBE": [-0.1, 1.05, 3.3, 5.0, 6.3], "bonds_at_the_saddle": "C–H 1.39 Å", "log10_prefactor": 14.3}, {"step": "CH* → C* + H*", "times": "4", "rev-vdW-DF2": [-0.01, 1.11, 2.3, 4.2, 5.5], "r²SCAN+rVV10": [-0.03, 1.18, 1.5, 3.5, 4.9], "optB88-vdW": [0.04, 1.17, 3.6, 5.0], "RPBE": [0.16, 1.24, 0.9, 3.0, 4.5], "bonds_at_the_saddle": "C–H 1.53 Å", "log10_prefactor": 13.9}, {"step": "2 C* → C2*", "times": "2", "rev-vdW-DF2": [-0.13, 1.65, -4.3, -1.3, 0.9], "r²SCAN+rVV10": [-0.1, 1.72, -5.0, -1.9, 0.4], "optB88-vdW": [-0.21, 1.57, -3.5, -0.6, 1.4], "RPBE": [-0.35, 1.39, -1.5, 1.1, 2.8], "bonds_at_the_saddle": "C–C 2.06 Å", "log10_prefactor": 13.2}, {"step": "2 H* → H2*, with no saddle by assumption", "times": "10", "note": "Many starts of H2* fell apart as they relaxed on the learned potential PET-MAD, so the simulation lets it split and rejoin with no saddle, beside any path that has one. DFT didn't test that.", "reaction_energy_eV": {"rev-vdW-DF2": 1.01, "r²SCAN+rVV10": 1.13, "optB88-vdW": 0.99, "RPBE": 0.95}}, {"step": "H2* → H2(g)", "times": "10", "rev-vdW-DF2": [0.4, 0.4, 10.5, 11.1, 11.6], "r²SCAN+rVV10": [0.49, 0.49, 9.5, 10.3, 10.9], "optB88-vdW": [0.35, 0.35, 11.0, 11.6, 11.9], "RPBE": [0.21, 0.21, 12.6, 12.8, 13.0], "log10_prefactor": 14.7}, {"step": "Mo* → Mo(s)", "reaction_energy_eV": {"rev-vdW-DF2": -1.12, "r²SCAN+rVV10": -1.18, "optB88-vdW": -1.03, "RPBE": -0.99}}]}, {"dose": "HCOOH", "sum": "12 HCOOH(g) + 6 C2* → 24 CO(g) + 12 H2(g)", "steps": [{"step": "HCOOH(g) → HCOOH*", "times": "12", "rev-vdW-DF2": [-1.69, 0.0, 5.1, 5.0, 5.0], "r²SCAN+rVV10": [-1.93, 0.0, 5.1, 5.0, 5.0], "optB88-vdW": [-1.72, 0.0, 5.1, 5.0, 5.0], "RPBE": [-0.67, 0.0, 5.1, 5.0, 5.0]}, {"step": "HCOOH* → COOH* + H*", "times": "12", "rev-vdW-DF2": [-0.42, 0.42, 10.2, 10.8, 11.2], "r²SCAN+rVV10": [-0.53, 0.41, 10.3, 10.9, 11.3], "optB88-vdW": [-0.34, 0.49, 9.4, 10.1, 10.7], "RPBE": [-0.51, 0.29, 11.6, 12.0, 12.2], "bonds_at_the_saddle": "C–H 1.40 Å", "log10_prefactor": 14.5}, {"step": "COOH* → CO* + OH*", "times": "12", "rev-vdW-DF2": [-1.19, 0.37, 9.3, 10.0, 10.4], "r²SCAN+rVV10": [-1.26, 0.44, 8.6, 9.4, 9.9], "optB88-vdW": [-1.26, 0.32, 9.9, 10.4, 10.8], "RPBE": [-1.15, 0.38, 9.2, 9.8, 10.3], "bonds_at_the_saddle": "C–O 1.84 Å", "log10_prefactor": 13.2}, {"step": "OH* → H* + O*", "times": "12", "rev-vdW-DF2": [-1.12, 0.65, 8.0, 8.9, 9.6], "r²SCAN+rVV10": [-1.17, 0.69, 7.6, 8.6, 9.3], "optB88-vdW": [-1.12, 0.7, 7.4, 8.5, 9.2], "RPBE": [-1.11, 0.64, 8.1, 9.0, 9.7], "bonds_at_the_saddle": "O–H 1.16 Å", "log10_prefactor": 14.6}, {"step": "C2* + H* → CHC*", "times": "6", "rev-vdW-DF2": [0.15, 1.15, 1.3, 3.4, 4.9], "r²SCAN+rVV10": [0.21, 1.24, 0.4, 2.6, 4.2], "optB88-vdW": [0.14, 1.19, 0.9, 3.0, 4.6], "RPBE": [0.1, 1.15, 1.3, 3.4, 4.9], "bonds_at_the_saddle": "C–H 1.39 Å", "log10_prefactor": 13.5}, {"step": "CHC* + H* → C2H2*", "times": "6", "rev-vdW-DF2": [0.03, 1.1, 2.0, 4.1, 5.5], "r²SCAN+rVV10": [0.08, 1.2, 1.0, 3.2, 4.8], "optB88-vdW": [0.01, 1.11, 1.9, 4.0, 5.4], "RPBE": [-0.01, 1.1, 2.0, 4.1, 5.5], "bonds_at_the_saddle": "C–H 1.69 Å", "log10_prefactor": 13.8}, {"step": "C2H2* → 2 CH*", "times": "6", "rev-vdW-DF2": [-0.02, 1.07, 2.5, 4.4, 5.8], "r²SCAN+rVV10": [-0.13, 1.07, 2.5, 4.4, 5.8], "optB88-vdW": [-0.04, 1.06, 2.6, 4.5, 5.8], "RPBE": [-0.05, 1.07, 2.5, 4.4, 5.8], "bonds_at_the_saddle": "C–C 2.02 Å", "log10_prefactor": 13.8}, {"step": "CH* + O* → HCO*", "times": "12", "rev-vdW-DF2": [1.84, 2.14, -9.7, -5.7, -2.9], "r²SCAN+rVV10": [2.01, 2.3, -11.4, -7.1, -4.1], "optB88-vdW": [1.86, 2.13, -9.7, -5.7, -2.9], "RPBE": [1.83, 2.15, -9.9, -5.8, -3.0], "bonds_at_the_saddle": "C–O 1.76 Å", "log10_prefactor": 13.1}, {"step": "HCO* → CO* + H*", "times": "12", "rev-vdW-DF2": [-0.12, 0.67, 7.5, 8.6, 9.4], "r²SCAN+rVV10": [-0.16, 0.69, 7.3, 8.4, 9.2], "optB88-vdW": [-0.1, 0.7, 7.2, 8.3, 9.2], "RPBE": [-0.27, 0.53, 9.0, 9.8, 10.4], "bonds_at_the_saddle": "C–H 1.42 Å", "log10_prefactor": 14.5}, {"step": "CO* → CO(g)", "times": "24", "rev-vdW-DF2": [1.97, 1.97, -4.7, -1.1, 1.4], "r²SCAN+rVV10": [2.17, 2.17, -6.7, -2.8, -0.1], "optB88-vdW": [1.91, 1.91, -4.0, -0.5, 1.8], "RPBE": [1.45, 1.45, 0.9, 3.5, 5.3], "log10_prefactor": 16.2}, {"step": "2 H* → H2*, with no saddle by assumption", "times": "12", "values": "as above"}, {"step": "H2* → H2(g)", "times": "12", "values": "as above"}]}]}, "competing_reactions": {"fastest_steps_of_each_reactant_and_ligand": {"Mo(CH2CHCH2)4*": [{"step": "Mo(CH2CHCH2)4* → Mo(CH2CHCH2)3(CH2CHCH)* + H*", "values": "as above"}, {"step": "Mo(CH2CHCH2)4* → Mo(CH2CHCH2)3* + CH2CHCH2*", "rev-vdW-DF2": [-4.38, 0.66, 5.3, 6.6, 7.6], "r²SCAN+rVV10": [-4.62, 0.64, 5.5, 6.8, 7.8], "optB88-vdW": [-4.08, 0.55, 6.5, 7.6, 8.4], "RPBE": [-3.48, 0.44, 7.7, 8.6, 9.3], "bonds_at_the_saddle": "Mo–C 2.67 Å", "log10_prefactor": 12.5}, {"step": "Mo(CH2CHCH2)4* + H* → Mo(CH2CHCH2)3* + CH3CHCH2*", "note": "Its top isn't a converged saddle, but is held where a learned potential's was. In DFT further bonds parted beyond its top.", "rev-vdW-DF2": [-3.68, -3.5, -0.4, 1.8], "r²SCAN+rVV10": [-3.83, 1.67, -4.3, -1.0, 1.3], "optB88-vdW": [-3.47, 1.55, -3.0, 0.0, 2.2], "RPBE": [-3.0, 1.36, -1.0, 1.7, 3.6], "log10_prefactor": 13.7}, {"step": "Mo(CH2CHCH2)4* → Mo(CH2CHCH2)4(g)", "rev-vdW-DF2": [2.42, 2.42, -12.2, -7.2, -3.6], "r²SCAN+rVV10": [2.95, 2.95, -17.9, -11.8, -7.6], "optB88-vdW": [2.16, 2.16, -9.5, -4.9, -1.7], "RPBE": [0.26, 0.26, 10.7, 11.8, 12.5], "log10_prefactor": 14.1}], "HCOOH*": [{"step": "HCOOH* → HCO* + OH*", "rev-vdW-DF2": [-1.5, 0.25, 11.0, 11.5, 11.7], "r²SCAN+rVV10": [-1.63, 0.28, 10.7, 11.2, 11.5], "optB88-vdW": [-1.49, 0.22, 11.3, 11.7, 12.0], "RPBE": [-1.39, 0.21, 11.4, 11.8, 12.0], "bonds_at_the_saddle": "C–O 1.89 Å", "log10_prefactor": 13.7}, {"step": "HCOOH* → COOH* + H*", "values": "as above"}, {"step": "HCOOH* → CHOH* + O*", "rev-vdW-DF2": [-1.13, 0.38, 9.3, 10.0, 10.5], "r²SCAN+rVV10": [-1.21, 0.4, 9.1, 9.8, 10.3], "optB88-vdW": [-1.1, 0.36, 9.5, 10.1, 10.6], "RPBE": [-1.12, 0.39, 9.2, 9.9, 10.4], "bonds_at_the_saddle": "O–C 1.92 Å", "log10_prefactor": 13.3}, {"step": "HCOOH* → HCOOH(g)", "rev-vdW-DF2": [1.69, 1.69, 0.1, 3.2, 5.3], "r²SCAN+rVV10": [1.93, 1.93, -2.5, 1.0, 3.5], "optB88-vdW": [1.72, 1.72, -0.2, 2.9, 5.0], "RPBE": [0.67, 0.67, 11.0, 12.1, 12.9], "log10_prefactor": 18.0}], "CH2CHCH2*": [{"step": "CH2CHCH2* → CH2CHCH* + H*", "values": "as above"}]}, "the_precursor_alone": {"about": "One dose and purge of the precursor on the clean face at 400 °C, in rev-vdW-DF2's simulation.", "gases_given_off_less_taken_up_per_nm2": {"H2(g)": 12, "Mo(CH2CHCH2)4(g)": -1.2}, "left_on_each_nm2": {"C2*": 6.6, "C*": 0.89}, "one_of_its_routes": "Mo(CH2CHCH2)4(g) → Mo(s) + 10 H2(g) + 6 C2*", "steps": [{"step": "Mo(CH2CHCH2)4(g) → Mo(CH2CHCH2)4*", "values": "as above"}, {"step": "Mo(CH2CHCH2)4* → Mo(CH2CHCH2)3(CH2CHCH)* + H*", "values": "as above"}, {"step": "Mo(CH2CHCH2)3(CH2CHCH)* → Mo(CH2CHCH2)3* + CH2CHCH*", "values": "as above"}, {"step": "Mo(CH2CHCH2)3* → Mo(CH2CHCH2)2* + CH2CHCH2*", "values": "as above"}, {"step": "Mo(CH2CHCH2)2* → Mo(CH2CHCH2)(CH2CHCH)* + H*", "values": "as above"}, {"step": "Mo(CH2CHCH2)(CH2CHCH)* → Mo(CH2CHCH2)* + CH2CHCH*", "values": "as above"}, {"step": "Mo(CH2CHCH2)* → Mo* + CH2CHCH2*", "values": "as above"}, {"step": "CH2CHCH2* → CH2CHCH* + H*", "times": "2", "values": "as above"}, {"step": "CH2CHCH* → CHCHCH* + H*", "times": "4", "values": "as above"}, {"step": "CHCHCH* → C2H2* + CH*", "times": "4", "values": "as above"}, {"step": "C2H2* → CHC* + H*", "times": "4", "values": "as above"}, {"step": "CHC* → C2* + H*", "times": "4", "values": "as above"}, {"step": "CH* → C* + H*", "times": "4", "values": "as above"}, {"step": "2 C* → C2*", "times": "2", "values": "as above"}, {"step": "2 H* → H2*, with no saddle by assumption", "times": "10", "values": "as above"}, {"step": "H2* → H2(g)", "times": "10", "values": "as above"}, {"step": "Mo* → Mo(s)", "values": "as above"}]}, "by_thermodynamics": {"about": "Each reactant's most favourable overall reaction by itself or with the film, whatever its rate, among the calculated solids and this network's gases, by rev-vdW-DF2's free energy at 300 °C.", "Mo(CH2CHCH2)4": {"reaction": "23 Mo(s) + Mo(CH2CHCH2)4(g) → 12 Mo2C(s) + 10 H2(g)", "electronic energy, and free energy at 200, 300 and 400 °C with each gas at 1 bar, in eV": {"rev-vdW-DF2": [-7.78, -15.34, -16.41, -17.52], "r²SCAN+rVV10": [-6.24, -13.8, -14.87, -15.99], "optB88-vdW": [-7.06, -14.62, -15.69, -16.8], "RPBE": [-4.87, -12.42, -13.49, -14.61]}, "agreement": "The functionals agree on the sign at 300 °C, where they differ by up to 2.92 eV, or 19% of its mean size."}, "HCOOH": {"reaction": "3 Mo(s) + HCOOH(g) → Mo2C(s) + MoO2(s) + H2(g)", "electronic energy, and free energy at 200, 300 and 400 °C with each gas at 1 bar, in eV": {"rev-vdW-DF2": [-2.92, -2.76, -2.68, -2.61], "r²SCAN+rVV10": [-3.05, -2.89, -2.81, -2.74], "optB88-vdW": [-3.18, -3.03, -2.95, -2.87], "RPBE": [-1.71, -1.56, -1.48, -1.4]}, "agreement": "The functionals agree on the sign at 300 °C, where they differ by up to 1.47 eV, or 59% of its mean size."}}, "decomposition_in_the_gas": {"method": "Single points in Gaussian bases in our DFT code, on PBE0-D3(BJ) structures, for the single steps that a search with the learned potential OrbMol-v2 found likeliest. Saddles have transition-state theory's rates, and bonds that break without one a ceiling, from rejoining at every collision. The rates are for 10 Pa of the vapour in 100 Pa of N2, and are forward ones alone, so less is lost where the products rejoin. Surfaces, chains and routes of several steps aren't counted, and can be far faster. Against 5 measured rates of silanes' and aluminium alkyls' eliminations at high pressure, the rates were off by a mean factor of 18.1 in ωB97M-V, 19.8 in PBE0-D3(BJ) and 86.0 in r²SCAN-D4. As free-energy barriers, in ωB97M-V, 8 differences between them of over 0.2 eV (0.68 on average) were 29% off, and 100% had the right sign. So ωB97M-V missed our pass mark (tenfold, with differences under 50% off and 85% right in sign). No transition metal's rate was checked, nor the slowing at low pressure. These rates aren't in the simulation.", "Mo(CH2CHCH2)4": {"fastest_at_400_°C": "Mo(CH2CHCH2)4 → Mo(CH2CHCH2)3 + CH2CHCH2", "doubts": ["Some of these results are doubtful; see the notes after them."], "log10 of a ceiling on the calculated channels' forward rate per second at 200, 300 and 400 °C": {"ωB97M-V": [0.5, 4.2, 6.1], "PBE0-D3(BJ)": [1.8, 5.1, 6.3], "r²SCAN-D4": [3.1, 5.7, 6.5], "ωB97M(2)": [-4.4, 0.2, 3.4], "CCSD(T)": [-3.0, 1.3, 4.3]}, "notes_on_the_results": {"doubts": ["ωB97M-V's energy of Mo(CH2CHCH2)4 → Mo(CH2CHCH2)3 + CH2CHCH2 is 32 kJ/mol below CCSD(T)'s 255 (both electronic), so the main value is unsure.", "The energy of Mo(CH2CHCH2)4 → Mo(CH2CHCH2)3 + CH2CHCH2 by ωB97M(2) lies 44 kJ/mol outside the other functionals' 199 to 223 (all electronic). Either side may be wrong."]}}, "HCOOH": {"fastest_at_400_°C": "HCOOH → H2O + CO", "log10 of the calculated channels' forward rate per second at 200, 300 and 400 °C": {"ωB97M-V": [-18.4, -13.1, -9.4], "PBE0-D3(BJ)": [-18.0, -12.8, -9.1], "r²SCAN-D4": [-16.7, -11.7, -8.2], "ωB97M(2)": [-18.3, -13.0, -9.3], "CCSD(T)": [-18.4, -13.1, -9.3]}}}}, "simulated_growth": {"about": "Simulated every 25 °C. Growth is the metal's atoms a nm² in the last cycle, and counts from 0.15. It's unlimited, as in chemical vapour deposition, if it's over 30 or if a dose of the precursor by itself still deposits over a quarter as much after 200 to 1,900 s of it, on the shared steps, which lack any traps or routes that this cycle's add. That deposit may then still be changing, by tenfold or more. What one reactant deposits otherwise is named at about that share, and etching is a net loss of the metal. Such rates assume an endless supply of gas. Self-limited growth needn't be saturated, since the cycle may clear the residues that stop a reactant by itself. A window is where growth is self-limited, the metal's share of the deposit is within 9 at.% of the film's, the precursor doesn't go on depositing with its residues, and no foreign solid is named. One is named only if it's favoured at the end of every dose (in unlimited growth, of the precursor's), among the elements and the incomplete set of compounds, nearly all binary, that were calculated. The face also has to hold over one atom a nm² of each of its foreign elements, even if only in whole ligands, so a solid may be favoured within a window too. Of several, the one that gains most for each of its atoms is named, though another may be more stable. All four functionals put every checked deposition from a halide, a carbonyl or RuO4 too far uphill, by about half of its enthalpy's mean size, so a lack of growth, or etching, may be false even where they agree.", "doubt": "As the precursor lands, a ligand already lets go of much of its hold on the metal, so its binding includes that, and its first barriers aren't those of the whole molecule. Whether a search finds such a form is partly chance, and can make similar precursors' binding differ by over 2 eV. The precursor's carbon has no sink in the model's main runs, so any that stays shuts the face, and limits the growth by assumption. A lack of deposition by the precursor alone, or a window's upper end, is therefore no sign that it's stable. In the other limit, if its carbon can also become graphite with no barrier, which may be too easy, the precursor alone first goes on depositing at 225 °C in rev-vdW-DF2. Only bare C atoms and chains become graphite, so any other fragments can jam the face, and delay that by over 100 K. At 375 °C in rev-vdW-DF2; 400 °C in optB88-vdW, where no growth is given, Mo starts to deposit within 200 more cycles, though perhaps not as the pure film. A functional was run so long at one temperature at most, so growth may start late at others too. Near or below the simulated amounts of O*, DFT's layers rebuild the face or react, so their saturation is unsure, and a real face may go on reacting. Whether rev-vdW-DF2 has a window rests on which adsorbates are assumed to crowd each other.", "rev-vdW-DF2": {"outcomes": {"50 to 225 °C": "no growth of Mo, with solid MoO2 favoured", "250 to 350 °C": "no growth of Mo, with solid C favoured", "375 °C": "no growth of Mo", "400 to 650 °C": "self-limited growth"}, "°C": [100, 150, 200, 250, 300, 350, 400], "Mo in a cycle": [0, 0, 0.0081, 0, 0, 0, 1.2], "Mo from the precursor alone, with no sink for its carbon": [0, 0, 0, 0, 0, 0, 0], "Mo from the precursor alone, if its residues can form solids, and its carbon graphite, with no barrier": [0, 0, 0.084, 1.9, 22, 280, 2600], "C left in broken ligands by its first dose": [3.5, 3.6, 4.3, 13, 14, 14, 14], "at_375_°C_where_the_cycles_give_no_growth": {"left_on_each_nm2": {"O*": 14}, "Mo in a cycle, as the mean of the last 20 of 200 more": 1.2}}, "r²SCAN+rVV10": {"outcomes": {"50 to 250 °C": "no growth of Mo, with solid MoO2 favoured", "275 °C": "self-limited growth, with solid MoC favoured", "300 to 325 °C": "no growth of Mo, with solid C favoured", "350 to 375 °C": "self-limited growth, with solid MoO2 favoured", "400 to 650 °C": "self-limited growth"}, "°C": [100, 150, 200, 250, 300, 350, 400], "Mo in a cycle": [0, 0, 0, 0.037, 0, 1.2, 1.2], "Mo from the precursor alone, with no sink for its carbon": [0, 0, 0.027, 0, 0, 0, 0], "Mo from the precursor alone, if its residues can form solids, and its carbon graphite, with no barrier": [0, 0, 0.06, 0.4, 4.0, 46, 490], "C left in broken ligands by its first dose": [3.8, 4.1, 4.9, 7.4, 14, 14, 14], "at_250_°C_where_the_cycles_give_no_growth": {"left_on_each_nm2": {"O*": 14, "C2*": 6.8, "H*": 2.1, "C*": 0.14}, "most_limiting_step": "CH* + O* → HCO*, in the dose and purge of HCOOH. Its barrier on the bare face is 2.30 eV. Made ten times faster both ways, it raises the growth a few cycles later from 0.037 to 0.18, the most of 32 tried that pile up no residue. Over the last 20 of 200 more cycles the mean growth is 0.18 with that haste, and 0.037 without."}}, "optB88-vdW": {"outcomes": {"50 °C": "no growth of Mo, with solid C favoured", "75 to 200 °C": "no growth of Mo, with solid MoO2 favoured", "225 to 450 °C": "no growth of Mo, with solid C favoured", "475 to 650 °C": "self-limited growth"}, "°C": [100, 150, 200, 250, 300, 350, 400], "Mo in a cycle": [0, 0, 0.014, 0, 0, 0, 0], "Mo from the precursor alone, with no sink for its carbon": [0.0094, 0, 0, 0, 0, 0, 0], "Mo from the precursor alone, if its residues can form solids, and its carbon graphite, with no barrier": [0.022, 0.072, 1.7, 22, 380, 4200, 31000], "C left in broken ligands by its first dose": [4.6, 5.9, 12, 13, 14, 14, 14], "at_400_°C_where_the_cycles_give_no_growth": {"left_on_each_nm2": {"C2*": 6.6, "O*": 3.2, "C*": 1.1}, "Mo in a cycle, as the mean of the last 20 of 200 more": 1.2}}, "RPBE": {"outcomes": {"50 to 75 °C": "no growth of Mo, with solid C favoured", "100 to 200 °C": "no growth of Mo, with solid Mo4O11 favoured", "225 to 300 °C": "no growth of Mo, with solid C favoured", "325 °C": "no growth of Mo, with solid Mo2C favoured", "350 °C": "self-limited growth, with solid Mo2C favoured", "375 to 650 °C": "self-limited growth"}, "°C": [100, 150, 200, 250, 300, 350, 400], "Mo in a cycle": [0, 0, 0, 0, 0.02, 0.22, 0.93], "Mo from the precursor alone, with no sink for its carbon": [0, 0, 0, 0, 0, 0, 0], "Mo from the precursor alone, if its residues can form solids, and its carbon graphite, with no barrier": [0.081, 0.13, 0.21, 0.32, 0.45, 0.63, 0.85], "C left in broken ligands by its first dose": [7.8, 7.1, 7.8, 9.0, 11, 11, 11], "at_325_°C_where_the_cycles_give_no_growth": {"left_on_each_nm2": {"O*": 14, "C2*": 4.8, "C*": 0.63}, "most_limiting_step": "COOH* → CO* + OH*, in the dose and purge of HCOOH. Its barrier on the bare face is 0.38 eV. Made ten times faster both ways, it raises the growth a few cycles later from 0.07 to 0.27, the most of 28 tried that pile up no residue. Over the last 20 of 200 more cycles the mean growth is 0.27 with that haste, and 0.07 without."}}, "rev-vdW-DF2, if every adsorbate crowds every other": {"50 °C": "no growth of Mo, with solid C favoured", "75 to 100 °C": "no growth of Mo", "125 to 175 °C": "no growth of Mo, with solid MoO2 favoured", "200 to 400 °C": "no growth of Mo, with solid C favoured", "425 to 650 °C": "no growth of Mo, with solid MoO2 favoured"}}, "one_simulated_cycle": {"about": "Cycle 95 of rev-vdW-DF2's simulation at 400 °C, on each nm². Only the largest amounts are given.", "doses": [{"dose": "Mo(CH2CHCH2)4", "gases_given_off_less_taken_up": {"H2(g)": 12, "Mo(CH2CHCH2)4(g)": -1.2, "CO(g)": 0.072}, "left_after_its_purge": {"O*": 14, "C2*": 6.6, "C*": 0.9}}, {"dose": "HCOOH", "gases_given_off_less_taken_up": {"HCOOH(g)": -15000000, "H2(g)": 15000000, "CO2(g)": 15000000, "CO(g)": 29, "H2O(g)": 1.0}, "left_after_its_purge": {"O*": 14}}]}, "simulated_window_up_to_400_°C": {"rev-vdW-DF2": "400 °C", "r²SCAN+rVV10": "400 °C", "optB88-vdW": "none", "RPBE": "375 to 400 °C", "agreement": "The functionals disagree on whether there is one.", "rev-vdW-DF2, if every adsorbate crowds every other": "none", "rev-vdW-DF2, if the steps whose tops weren't found have no barrier": "400 °C", "what the precursor's own deposition leaves of each window if its carbon can also become graphite with no barrier": {"rev-vdW-DF2": "none", "r²SCAN+rVV10": "none", "RPBE": "none"}, "caveat": "Within rev-vdW-DF2's window, a long dose of the precursor by itself favours solid C. It might go on decomposing on that solid, which the model can't show, so a real window may end far lower.", "solids_within_a_cycle": "At 400 °C rev-vdW-DF2 favours solid C after Mo(CH2CHCH2)4, by 0.47 eV an atom; and MoO2 after HCOOH, by 0.63 eV an atom. The model keeps such atoms on top, for another dose to remove, so a real film may be less pure, or that solid.", "self-limited growth, without the window's other conditions": {"rev-vdW-DF2": "400 °C", "r²SCAN+rVV10": "275 and 350 to 400 °C", "optB88-vdW": "none", "RPBE": "350 to 400 °C"}}}